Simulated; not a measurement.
{"formula": "Ba2Pd4Ge3As", "space_group": "P-4m2", "property": "plasma frequency and Fermi velocity", "method": {"name": "r²SCAN", "program": "The DFT code and BoltzTraP2 26.3.1", "known_error": "In our tests on 28 metals, its plasma frequencies missed the measured ones by 13% in the median and were mostly too high, most of all in the magnets Fe and FeSn, at 1.7 and 2.6 times the measured."}, "notes": ["BoltzTraP2 interpolated the bands from 252 irreducible k-points. The sums over the Fermi surface are at 300 K, without spin–orbit coupling. The plasma frequency is Drude's, unscreened. All electrons are taken to have one mean free path λ, which isn't calculated. Correlations that make electrons heavier are left out."], "structure": {"cell": {"a": 4.568, "c": 10.153}, "sites": [["Ba", "2g", 0, 0.5, 0.256], ["Pd", "1a", 0, 0, 0], ["Pd", "1b", 0.5, 0.5, 0], ["Pd", "2g", 0, 0.5, 0.6214], ["Ge", "1c", 0.5, 0.5, 0.5], ["Ge", "2g", 0, 0.5, 0.8865], ["As", "1d", 0, 0, 0.5]], "relaxed_in": "r²SCAN", "starting_structure": "a calculated one from the Alexandria database"}, "values": {"plasma_frequency_eV": 3.86, "rms_fermi_velocity_1e5_m_per_s": 4.97, "resistivity_times_mean_free_path_1e-16_ohm_m2": 17.9, "lowest_plasma_frequency_eV": 2.32, "highest_plasma_frequency_eV": 4.43, "resistivity_times_mean_free_path_along_best_axis_1e-16_ohm_m2": 13.2, "resistivity_times_mean_free_path_along_worst_axis_1e-16_ohm_m2": 61.1}, "ground_state": {"method": "r²SCAN", "program": "dft", "energy_above_hull_meV_per_atom": 65, "magnetic_order": "none"}, "notes_on_the_results": {"notes": ["The plasma frequency is 4.43 eV in the ab plane and 2.32 along c, with a root mean square of 3.86. On their own k-mesh, these sums have 0.49 states per eV and atom at the Fermi level.", "The resistivity times λ is 13.2 × 10⁻¹⁶ Ω m² in the ab plane and 61.1 along c, with a harmonic mean of 17.9."]}, "run_times": {"this_property": ["r²SCAN single point with band energies (10 atoms, 216 k-points, bands at 50 k-points): 32 s on 4 vCPUs (AMD EPYC).", "r²SCAN single point with band energies, 4 runs (10 atoms, 216 k-points): from 16 s (bands at 105 k-points) to 42 s (bands at 320 k-points) on 16 vCPUs (AMD EPYC), summing to 2.2 min.", "BoltzTraP2, band interpolation and Boltzmann transport, 3 runs (10 atoms): from 5 s (6 bands, 50 irreducible k-points) to 6 s (7 bands, 105 irreducible k-points) on 4 vCPUs (AMD EPYC), summing to 16 s.", "Together these used 38 vCPU-minutes."]}}